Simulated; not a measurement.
{"formula": "MgHfRhZn", "space_group": "F-43m", "property": "orbital make-up of the electronic states", "method": {"name": "r²SCAN, with Löwdin's projections of the states", "program": "our DFT code", "known_error": "In our tests on 61 crystals, our DFT code and VASP agreed within 0.05 eV on a centre and 1 point on a share nine times in ten, but another choice of orbitals often changes a share by 10 to 60% of itself, and typically moves a centre by 0.1 eV, or by 0.3 for an early metal's d and 0.7 for a metal's p."}, "notes": ["Our DFT code projects the states on free atoms' orbitals, made orthogonal by Löwdin's method, and our own script averages over energy, so counts and shares are approximate.", "A shell's centre is the mean energy of the middle 80% of its filled states, over all its element's atoms, and its marks are the means around their 10% and 90% points. Its count includes its share of the bonds, so a formally empty shell has one too.", "In our tests against measurement (in arXiv:1505.05245 and arXiv:2007.11150), r²SCAN put the d states of Zn and Cd 1.6 to 3.2 eV too high.", "Energies are from the Fermi level, and states are counted down to −12 eV, or −17 for Hf 5d and Zn 3d. A shell may have gaps between its marks, so its centre is a mean and needn't be a level. Weight in a distant band can pull a mark far out, and the centre too.", "Densities of states are of both spins, and are converged to about 5%, except beside narrow peaks and in dips. Those at the Fermi level are averaged over about 0.1 eV, so beside a steep edge they take in its tail.", "The rest of the states lies in shells that aren't named, such as most elements' outer s, or in no orbital, as between the atoms. Most metals' empty p shells aren't projected on, so their neighbours' counts and shares take in part of that weight.", "These states are calculated without spin–orbit coupling, which would split Hf 5d."], "structure": {"cell": {"a": 6.417}, "sites": [["Mg", "4a", 0, 0, 0], ["Hf", "4b", 0.5, 0.5, 0.5], ["Rh", "4c", 0.25, 0.25, 0.25], ["Zn", "4d", 0.75, 0.75, 0.75]], "relaxed_in": "r²SCAN", "starting_structure": "a calculated one from the Alexandria database"}, "values": {"filled_shells": {"Hf 5d": {"electrons_per_atom": 3.5, "centre_eV": -2.29, "lower_mark_eV": -5.1, "upper_mark_eV": -0.3}, "Rh 4d": {"electrons_per_atom": 8.5, "centre_eV": -2.65, "lower_mark_eV": -3.8, "upper_mark_eV": -1.4}, "Zn 3d": {"electrons_per_atom": 9.9, "centre_eV": -7.54, "lower_mark_eV": -7.6, "upper_mark_eV": -7.5}}, "states_at_the_fermi_level_per_eV_per_atom": 0.54, "mean_states_per_eV_per_atom_in_ranges_from_the_fermi_level": {"−1.5 to 0 eV": 0.51, "−0.3 to 0 eV": 0.55, "0 to 0.3 eV": 0.55, "0 to 1.5 eV": 0.35}, "shares_at_the_fermi_level_percent": {"Hf 5d": 55, "Rh 4d": 19, "Zn 3d": 1, "the rest": 25}, "states_at_the_fermi_level_per_eV_per_atom_of_its_element": {"Hf 5d": 1.17, "Rh 4d": 0.41, "Zn 3d": 0.023}}, "ground_state": {"method": "r²SCAN", "program": "our DFT code", "energy_above_hull_meV_per_atom": 81, "magnetic_order": "none"}, "notes_on_the_results": {"notes": ["Within 1.5 eV of the Fermi level the density of states, per eV and atom and averaged over about 0.1 eV, is highest (0.69) at −0.85 eV. It stays above half of that from −1.13 to +0.47 eV. Within 1.5 eV of the Fermi level it is lowest (0.15) at +0.65 eV."]}, "run_times": {"this_property": ["Our DFT code, r²SCAN single point with density of states (4 atoms, 10×10×10 k-mesh, 18×18×18 k-mesh for the density of states): 24 s on 4 vCPUs (AMD EPYC)."]}}